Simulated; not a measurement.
{"step": "N2H4* → NH2NH* + H*", "face": "Rh(111)", "about": "Part of a network of reactions for the thermal atomic layer deposition of Rh on itself. The slab was cut from the crystal at rev-vdW-DF2's lattice (a = 3.811 Å), and is 6.6 Å thick, with its lowest 50% of atoms held. In rev-vdW-DF2's tests of this slab with Cl, CO and an adatom, a finer k-mesh than the energies' moved an energy of adsorption by up to 0.01 eV (0.6%), a wider cell (where the site was the same) by 0.04 eV (2.1%), and more held layers by 0.06 eV (3.0%), where the percentages are of those energies' mean size. The clean slab has no moment in rev-vdW-DF2, but r²SCAN+rVV10 has a magnetic state that is 3 meV an atom lower, which isn't used.", "method": "Plane-wave PAW DFT in our DFT code. rev-vdW-DF2 made the structures and vibrations, from starts that learned potentials proposed, and r²SCAN+rVV10, optB88-vdW and RPBE are single points on those structures. optB88-vdW is close kin to rev-vdW-DF2, so their agreement shows little, and RPBE has no dispersion, so it binds large fragments too weakly. A star marks what is adsorbed. Each fragment is alone in its cell on a clean face, where a film that grows is crowded and rough. Energies are electronic, with no zero-point energy unless they say so. The slab is Rh64, with its lowest 32 atoms held, in a cell of 1.01 nm² by 22.5 Å, with a dipole correction. Its k-mesh is 2×2 shifted for structures and 3×3 shifted for energies, which are extrapolated from a Gaussian smearing of 0.2 eV. Each energy had a search for lower electronic states. rev-vdW-DF2's also tested for a magnet, and the other methods have spin only where it found one. Wavenumbers are with the slab held still, so by the reduced mass the stretch of a bond to one of its atoms is too low, by up to about half where that atom is much the lighter. Reactants and products are each at their lowest found, and apart, from runs that aren't among those timed here. Free molecules and solids were relaxed in rev-vdW-DF2 too, in cells and meshes of their own, and each method has one cutoff for them and the slab. Atoms count as bonded within 1.22 times the sum of their covalent radii plus 0.1 Å, and hollows of different stacking aren't told apart.", "search": "The learned potential PET-MAD began 18 scans and 40 guesses with the bonds half made, and refined the lowest, which it also tried at 24 other places. Another learned potential climbed from 32 copies of the lowest tops. DFT tried 2 of the lowest paths, and a lower one may exist. Moves between sites and conformers are taken to be faster than the step. One calculator jumped between all these structures, which is the likely cause of any warning on its trajectory's energy.", "known_errors": ["Against 15 barriers of small molecules on Ru, Rh, Ir and NiAl, derived from measurements (three are those of functionals that match molecular beams, one of them RPBE), the mean absolute error was 0.41 eV (46% of the mean size) in rev-vdW-DF2, 0.50 (55%) in r²SCAN+rVV10, 0.35 (39%) in optB88-vdW and 0.16 (18%) in RPBE. On average rev-vdW-DF2 put the 7 from the gas 0.56 eV (77%) too low, the 5 splittings on the surface 0.29 eV (31%) too low and the 3 recombinations 0.28 eV (22%) too high. In rev-vdW-DF2, 29 differences between them of over 0.2 eV (0.87 on average) were 58% off, and 86% had the right sign. So rev-vdW-DF2 missed our pass mark (0.2 eV and 25%, with differences under 50% off and 85% right in sign). RPBE met it. Trends between faces are barely tested. No measured case had a halogen, a precursor or a large ligand, or was on Mo or a silicide.", "A random 162 steps were searched again on PET-MAD alone, about three times as hard and from another seed. In rev-vdW-DF2 its top was over 0.1 eV lower (about 14% of a typical barrier) in 24, and that much higher in 11. Only 10 of the lower ones were converged saddles that lead to the products, and those were at most 0.5 eV lower.", "As a test of the program alone, VASP made r²SCAN+rVV10 single points on the same structures for 1099 steps of smaller fragments without spin. Its barriers differed from our DFT code's by a mean 0.004 eV (0.6% of their mean size), and by at most 0.03."], "outcome": "The top is a saddle that was converged on DFT's forces, with a negative curvature along its mode. DFT relaxations from its two sides gave the structures before and after it. Those could stop at 0.05 eV/Å, so either may be a shelf and no true minimum.", "top_above_the_reactants_eV": {"rev-vdW-DF2": 0.83, "r²SCAN+rVV10": 0.88, "optB88-vdW": 0.86, "RPBE": 0.88, "range": "0.05 eV, 6% of their mean size (0.05 eV without RPBE)"}, "top_above_the_free_molecule_eV": {"rev-vdW-DF2": -0.73, "r²SCAN+rVV10": -0.88, "optB88-vdW": -0.66, "RPBE": 0.28, "range": "1.16 eV, 182% of their mean size (0.22 eV without RPBE)", "signs": "differ, but only by RPBE's"}, "reaction_energy_eV": {"rev-vdW-DF2": -0.4, "r²SCAN+rVV10": -0.5, "optB88-vdW": -0.35, "RPBE": -0.28, "range": "0.22 eV, 58% of their mean size (0.15 eV without RPBE)", "signs": "agree"}, "rates": {"about": "By transition-state theory, at kT/h over the highest in free energy of the top and the two sides, with no tunnelling, diffusion or count of equivalent paths. Where two fragments meet, a constant is per site, and is to be multiplied by both coverages. The adsorbate's atoms vibrate harmonically on a rigid slab, with imaginary modes and those under 50 cm⁻¹ raised to that, which understates the entropy of what is loosely bound.", "°C": [200, 300, 400], "forward": {"rev-vdW-DF2_zero_point_change_to_the_top_eV": -0.22, "rev-vdW-DF2_prefactor_over_the_top_at_300_°C_per_s": "2.9e+12", "log10_rate_constant_per_s": {"rev-vdW-DF2": [5.9, 7.1, 8.0], "r²SCAN+rVV10": [5.4, 6.7, 7.6], "optB88-vdW": [5.6, 6.9, 7.8], "RPBE": [5.5, 6.7, 7.6], "range": [0.5, 0.4, 0.4], "range_without_RPBE": [0.5, 0.4, 0.4]}}, "backward": {"rev-vdW-DF2_zero_point_change_to_the_top_eV": -0.07, "rev-vdW-DF2_prefactor_over_the_top_at_300_°C_per_s": "2.2e+13", "log10_rate_constant_per_s": {"rev-vdW-DF2": [0.8, 3.1, 4.7], "r²SCAN+rVV10": [-0.7, 1.8, 3.6], "optB88-vdW": [1.2, 3.4, 4.9], "RPBE": [1.7, 3.8, 5.3], "range": [2.4, 2.0, 1.7], "range_without_RPBE": [1.9, 1.6, 1.3]}}, "from_the_gas": {"about": "Of an ideal gas that is trapped at every collision, and then either leaves or takes this step, on 15 sites a nm².", "collisions_per_site_and_s_at_10_Pa": [14000.0, 13000.0, 12000.0], "log10_chance_per_collision": {"rev-vdW-DF2": [0.0, 0.0, 0.0], "r²SCAN+rVV10": [0.0, 0.0, 0.0], "optB88-vdW": [0.0, 0.0, 0.0], "RPBE": [-5.9, -5.6, -5.3], "range": [5.9, 5.6, 5.3], "range_without_RPBE": [0.0, 0.0, 0.0]}}}, "in_rev-vdW-DF2": {"apart": {"N2H4*": "N to 1 Rh (×2)", "H*": "H to 3 Rh", "NH2NH*": "N to 2 Rh; N to 1 Rh"}, "along_the_path": {"before": {"eV_against_the_top_on_the_structures_mesh": -0.84, "parting_N1–H3_Å": 1.03, "bonded": "N to 1 Rh (×2)"}, "top": {"eV_against_the_top_on_the_structures_mesh": 0.0, "parting_N1–H3_Å": 1.57, "bonded": "N to 1 Rh (×2); H to 1 Rh"}, "after": {"eV_against_the_top_on_the_structures_mesh": -0.8, "parting_N1–H3_Å": 3.61, "bonded": "N to 1 Rh (×2); H to 3 Rh"}}, "at_the_top": {"bonds_to_the_slab_Å": {"N1–Rh(s)": [2.05], "H3–Rh(s)": [1.69], "N4–Rh(s)": [2.12]}, "own_bonds_Å": {"N1–H2": 1.03, "N1–N4": 1.44, "N4–H5": 1.03, "N4–H6": 1.03}, "bader_charge_e": 0.0, "bader_charges_e": {"N1": -0.61, "H2": 0.36, "H3": 0.12, "N4": -0.65, "H5": 0.39, "H6": 0.39}, "work_function_eV": {"clean": 5.43, "with_it": 4.41}, "d_band_centre_of_the_bonded_atoms_when_clean_eV": -1.77, "largest_move_of_a_slab_atom_Å": 0.1, "wavenumbers_cm-1": "815i 138 193 271 385 439 538 589 621 881 1044 1164 1168 1283 1541 3274 3304 3364", "structure_Å": "N1 0.00 0.00 2.02; H2 0.65 -0.22 2.79; H3 -1.32 -0.68 1.49; N4 -0.45 1.36 2.10; H5 0.25 1.98 2.53; H6 -1.34 1.42 2.61; Rh(s) 0.58 -0.41 0.10; Rh(s) -2.16 -0.48 0.04; Rh(s) -0.77 1.91 0.08"}}, "notes": ["No barrier was sought between the gas and its adsorbed state."], "run_times": ["a search for a fragment's poses with the learned potential PET-MAD (70 atoms): 148 s on 16 vCPUs (AMD EPYC).", "a search for a step's saddles with the learned potential PET-MAD (70 atoms): 1,057 s on 16 vCPUs (AMD EPYC).", "rev-vdW-DF2 search for a saddle and its ends in our DFT code, with the learned potential PET-MAD choosing the steps (70 atoms): 505 s on 16 vCPUs (AMD EPYC).", "rev-vdW-DF2 relaxation of a slab in our DFT code (64 atoms): 27 s on 16 vCPUs (AMD EPYC).", "rev-vdW-DF2 single point on a slab in our DFT code, with a search for lower electronic states, 3 runs (64 to 70 atoms): 21 to 312 s each on 16 vCPUs (AMD EPYC).", "r²SCAN+rVV10 single point on a slab in our DFT code, with a search for lower electronic states, 2 runs (64 to 70 atoms): 103 to 166 s each on 16 vCPUs (AMD EPYC).", "optB88-vdW single point on a slab in our DFT code, with a search for lower electronic states, 2 runs (64 to 70 atoms): 43 to 44 s each on 16 vCPUs (AMD EPYC).", "RPBE single point on a slab in our DFT code, with a search for lower electronic states, 2 runs (64 to 70 atoms): 26 to 44 s each on 16 vCPUs (AMD EPYC).", "searches for saddles and their ends with a learned potential, and not DFT (70 atoms): 21 s on one shared H100.", "rev-vdW-DF2 force constants of an adsorbate by finite differences in our DFT code (70 atoms): 515 s on 16 vCPUs (AMD EPYC)."]}